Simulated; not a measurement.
{"title": "SiF₂ leaving (*Ge)₂SiF₂, on Si(100)-(2×1), with one F on each dimer atom (after 1 F₂)", "sort": "desorption of a product", "process": "chemical etching, by neutral molecules or atoms in a vacuum, with no ions, light or solvent", "equation": "(*Ge)₂SiF₂ → the surface without it + SiF₂(g)", "notation": "A star marks an atom that is bound to the rest of the solid, a dot a dangling bond, and (g) one molecule or atom in the gas.", "surface": "Si(100)-(2×1), with one F on each dimer atom. Ge took the place of two of the Si atoms that bind the reacting atom to the solid. The surface had already been through (*Ge)₂(*SiF)SiF + F₂(g) → (*Ge)₂SiF₂ + *SiF₂. Each earlier step gave the lowest such product that a search found, whatever its barrier.", "series": [{"series": "A surface atom desorbs with its end groups (the surface: Si(100)-(2×1), with one F on each dimer atom; the site: 1; the atom's end groups: F₂; the atom's bonds to the solid: 2; the earlier steps: 1 × F₂; what leaves with it: F₂)", "what_changes": "the atom's replaced neighbours", "here": "2 Ge"}, {"series": "A surface atom desorbs with its end groups (the surface: Si(100)-(2×1), with one X on each dimer atom; the site: 1; the atom's end groups: X₂; the atom's bonds to the solid: 2; the earlier steps: 1 × X₂; the atom's replaced neighbours: 2 Ge; what leaves with it: X₂)", "what_changes": "the halogen X", "here": "F"}], "method": {"slab": "The slab was cut from the bulk crystal, with 7 atomic layers and an H-capped back. The lowest 2 layers and their H are held. For this record DFT relaxed all but the 32 held atoms of the slab's 82 (Ge₂Si₅₄H₁₆F₁₀), in a periodic cell of 10.87 by 10.87 Å at 90° (1.18 nm²) that is 25 Å high.", "dft": "Plane-wave PAW DFT, with a cutoff of 570 eV (around which the plane waves fade out), a 2×2 mesh of k-points shifted from Γ by 0.5 and 0.5 of a step, Gaussian smearing of 0.01 eV and a dipole correction. Each gas is one molecule in a box, at the same cutoff. Structures were converged on r²SCAN+rVV10's own forces, to 0.03 eV/Å unless a doubt says otherwise, by our optimiser, in which a learned potential only chooses the next point. Each energy is then a single point with a search for lower electronic states, magnetic ones included. The values in HSE06-D3(BJ), rev-vdW-DF2 and RPBE are such single points on r²SCAN+rVV10's structures, and not those methods' own minima or saddles. RPBE has no dispersion term, so can put a state that dispersion binds, as it does a large adsorbed molecule, far too high.", "search": "Paths were searched with the potential PET-MAD (PET-MAD-S 1.6, learned from r²SCAN without spin), with D3(BJ) added. From 2 choices of reacting atoms it relaxed 109 poses with the bonds half made, tried to climb from 7 of them to saddles, and drove the bonds from 10 other starts, and found 10 paths, repeats included. The choices were of these sorts: directly; with its two neighbours drawn together. 4 of the lowest paths were then tried in DFT. The record gives the lowest, preferring those without side reactions. Each saddle has a negative curvature in DFT, and was followed down on both sides. A lower path, or another reaction altogether, may exist. Beside those counts, a second search from 22 new starts, with another learned potential, offered DFT two further paths. The path that is given came from it. The lowest product was also sought by a second search, from new starts.", "clusters": "A value “on a cluster” is the slab's in HSE06-D3(BJ), plus the named method's less HSE06-D3(BJ)'s on H18F2Ge2Si10, which is cut from each structure around the reacting atoms, with H on its 18 cut bonds. A gas is its own cluster. Those runs are the DFT code's, all-electron and scalar-relativistic, with the functionals in x2c-TZVPPall with added diffuse functions, and with no counterpoise correction. Whatever the cluster leaves out, such as most of a molecule's binding by dispersion, stays the hybrid's. As a test of the cut, the change from r²SCAN+rVV10 to HSE06-D3(BJ) in the reaction energy differs by 0.03 eV between cluster and slab, or 1% of that value.", "zero_point_terms": "They are harmonic, from the vibrations of 11 atoms at and around the reacting bonds, with all the others held."}, "known_errors": ["Against seven measured activation energies of eliminations from silanes, halodisilanes and germanes in the gas, r²SCAN+rVV10 with zero-point terms was off by 0.18 eV on average (8%), and missed our mark on the changes between like reactions (0.28 eV off, or about 100% of their mean size). On those molecules ωB97M-V (7%) and CCSD(T) (5%) met our marks. Taking SiF₂, SiCl₂, GeCl₂ or GeBr₂ out of a whole dimer on a perfect (100) terrace needed about twice the energy that their measured desorption temperatures imply (2.1 eV or 93% more, for an assumed prefactor of 10¹⁴ per second), which missed our mark, so a real face probably loses them by another route.", "In a random 44 steps with a whole barrier, a harder search from another seed moved that by a mean 0.04 eV (3%), and lowered no highest saddle by over 0.05 eV, but in two it found only a barrier 0.3 or 0.5 eV (5 or 48%) higher. Of eight with a partial or stray path, it lowered one by 1.05 eV (75% of those barriers' mean). Of 11 with no barrier, it gave a saddle in one. ", "Energies are electronic ones, extrapolated to no smearing, with no zero-point, thermal or entropy terms and no spin–orbit coupling. They hold for this slab and coverage, and the slab's size wasn't varied for this case.", "A surface that earlier steps prepared may not be in its lowest form. "], "doubts": ["Some of these results are doubtful; see the notes after them."], "reacting_bonds": {"mechanism_searched": "The reacting Si atom and its F₂ are drawn away from every atom that holds them.", "site_and_mechanism": "directly", "bonds_to_break": ["Si49–Ge41", "Si49–Ge48"]}, "outcome": "Two saddles were found on the path. The step's largest rise is from the surface before the step to the products apart.", "values": [{"quantity": "barrier, for a part of the step", "definition": "The energy of saddle 1 less that of the surface before the step. It's the path's largest rise from a minimum to a later saddle.", "eV": {"r²SCAN+rVV10": 2.65, "HSE06-D3(BJ)": 2.67, "rev-vdW-DF2": 2.04, "RPBE": 1.91, "ωB97M-V on a cluster": 2.72}, "agreement": "The slab's 3 methods with dispersion span 0.63 eV, or 24% of r²SCAN+rVV10's value.", "zero_point_term_to_add_eV": {"r²SCAN+rVV10": -0.08}}, {"quantity": "reverse barrier, for a part of the step", "definition": "The energy of saddle 1 less that of the path's end. It's the largest such rise on the way back from the path's end.", "eV": {"r²SCAN+rVV10": 0.21, "HSE06-D3(BJ)": 0.27, "rev-vdW-DF2": 0.28, "RPBE": 0.29, "ωB97M-V on a cluster": 0.44}, "agreement": "The slab's 3 methods with dispersion span 0.07 eV, or 33% of r²SCAN+rVV10's value.", "zero_point_term_to_add_eV": {"r²SCAN+rVV10": 0.0}}, {"quantity": "largest rise", "definition": "Each method's own largest rise from one state to a later one, between the reactants and the products, among the states that it calculated. In r²SCAN+rVV10 it's from the surface before the step to the products apart.", "eV": {"r²SCAN+rVV10": 2.97, "HSE06-D3(BJ)": 2.96, "rev-vdW-DF2": 2.21, "RPBE": 1.91, "ωB97M-V on a cluster": 2.83}, "agreement": "The slab's 3 methods with dispersion span 0.76 eV, or 26% of r²SCAN+rVV10's value.", "zero_point_term_to_add_eV": {"r²SCAN+rVV10": -0.11}}, {"quantity": "reaction energy", "definition": "The energy of the products apart less that of the surface before the step. It's negative where the step releases energy. The surface after is the lowest of 2 relaxed forms.", "eV": {"r²SCAN+rVV10": 2.97, "HSE06-D3(BJ)": 2.96, "rev-vdW-DF2": 2.21, "RPBE": 1.49, "ωB97M-V on a cluster": 2.83}, "agreement": "The slab's 3 methods with dispersion agree on the sign, and span 0.76 eV, or 26% of r²SCAN+rVV10's value. RPBE, without dispersion, has the same sign as r²SCAN+rVV10.", "zero_point_term_to_add_eV": {"r²SCAN+rVV10": -0.11}}, {"quantity": "reaction energy before anything leaves", "definition": "The energy of the path's end less that of the surface before the step.", "eV": {"r²SCAN+rVV10": 2.43, "HSE06-D3(BJ)": 2.41, "rev-vdW-DF2": 1.76, "RPBE": 1.62, "ωB97M-V on a cluster": 2.28}, "agreement": "The slab's 3 methods with dispersion agree on the sign, and span 0.67 eV, or 28% of r²SCAN+rVV10's value. RPBE, without dispersion, has the same sign as r²SCAN+rVV10.", "zero_point_term_to_add_eV": {"r²SCAN+rVV10": -0.08}}, {"quantity": "desorption energy of what leaves", "definition": "The energy of the products apart less that of the path's end. It includes the surface's relaxation afterwards, and no barrier to it was searched for.", "eV": {"r²SCAN+rVV10": 0.54, "HSE06-D3(BJ)": 0.55, "rev-vdW-DF2": 0.45, "RPBE": -0.13, "ωB97M-V on a cluster": 0.55}, "agreement": "The slab's 3 methods with dispersion agree on the sign, and span 0.10 eV, or 19% of r²SCAN+rVV10's value. RPBE, without dispersion, has the opposite sign to r²SCAN+rVV10.", "zero_point_term_to_add_eV": {"r²SCAN+rVV10": -0.03}}], "notes": ["Where two minima follow each other on the path, the saddle between them wasn't located. They can differ in conformation or in bonding.", "A separate search over sites and conformers found no product of this equation alone that lies more than 0.05 eV below this path's.", "No rate is given, since the barrier or the vibrations that were calculated don't support one.", "HSE06-D3(BJ)'s values, and those on a cluster that build on them, are less sure, since the program warned of saddle 1 (dispersion reference change)."], "states": {"about": "All of these are r²SCAN+rVV10's, unless a key names another method. An atom's number is its place in the cell, and a bonded neighbour is any atom within about 1.3 times the sum of the covalent radii, which at a saddle can be a mere contact. Energies count from the surface before the step, with any arriving gas far away. An imaginary wavenumber is from DFT's curvature along a direction that the optimiser's model gave, so its size is a lower limit. Bader's charges are left out where their basins were doubtful, and on a slab with covalent bonds between like atoms, where their signs can mislead. Löwdin's are on another scale, and are too positive by the electrons that their orbitals miss, as their mean shows. A slab's gap and edges are those of the whole thin slab at its k-points, surface states and underside included, so they aren't the material's own. Those points omit Γ, so they can overstate even the slab's gap, and serve only to compare states. Where a molecule has no bound empty level, its LUMO is a state of its box. The dipole is the whole cell's, and is positive where its positive end is on top.", "in_order": [{"state": "the surface before the step", "is": "a minimum", "energy_eV": 0.0, "lengths_Å": {"Si49–Ge41": 2.37, "Si49–Ge48": 2.37}, "bonded_neighbours_Å": {"Ge41": "Si49 2.37, Si50 2.39, Si37 2.39, Si34 2.41", "Ge48": "Si49 2.37, Si56 2.39, Si36 2.39, Si33 2.41", "Si49": "F81 1.58, F73 1.60, Ge48 2.37, Ge41 2.37"}, "loewdin_charges_e": {"Ge41": -0.21, "Ge48": -0.21, "Si49": 1.3, "mean of all atoms": 0.04}, "gap_eV": {"r²SCAN+rVV10": 1.45, "HSE06-D3(BJ)": 1.9}, "band_edges_from_the_vacuum_eV": {"r²SCAN+rVV10": {"highest_filled": -6.67, "lowest_empty": -5.22}, "HSE06-D3(BJ)": {"highest_filled": -7.05, "lowest_empty": -5.15}}, "dipole_e_Å": -1.0}, {"state": "the path's start", "is": "a minimum", "energy_eV": 0.0, "lengths_Å": {"Si49–Ge41": 2.37, "Si49–Ge48": 2.37}}, {"state": "intermediate 1", "is": "a minimum", "energy_eV": 2.45, "lengths_Å": {"Si49–Ge41": 2.77, "Si49–Ge48": 3.63}}, {"state": "saddle 1", "is": "a saddle", "energy_eV": 2.65, "lengths_Å": {"Si49–Ge41": 3.83, "Si49–Ge48": 2.98}, "imaginary_wavenumber_per_cm": 28, "bonded_neighbours_Å": {"Ge41": "Si37 2.39, Si34 2.42, Si50 2.49, Ge48 3.05", "Ge48": "Si36 2.43, Si33 2.43, Si56 2.55, Si49 2.98, Ge41 3.05", "Si49": "F81 1.59, F73 1.61, Ge48 2.98"}, "loewdin_charges_e": {"Ge41": -0.05, "Ge48": -0.13, "Si49": 1.06, "mean of all atoms": 0.04}, "gap_eV": {"r²SCAN+rVV10": 0.75, "HSE06-D3(BJ)": 1.15}, "dipole_e_Å": -0.96}, {"state": "intermediate 2", "is": "a minimum", "energy_eV": 2.45, "lengths_Å": {"Si49–Ge41": 3.65, "Si49–Ge48": 2.77}}, {"state": "intermediate 3", "is": "a minimum", "energy_eV": 2.5, "lengths_Å": {"Si49–Ge41": 3.79, "Si49–Ge48": 2.98}}, {"state": "saddle 2", "is": "a saddle", "energy_eV": 2.53, "lengths_Å": {"Si49–Ge41": 3.92, "Si49–Ge48": 3.56}, "imaginary_wavenumber_per_cm": 50, "bonded_neighbours_Å": {"Ge41": "Si37 2.40, Si34 2.42, Si50 2.49", "Ge48": "Si36 2.40, Si33 2.42, Si56 2.50", "Si49": "F73 1.62, F81 1.62"}, "loewdin_charges_e": {"Ge41": -0.04, "Ge48": -0.11, "Si49": 1.09, "mean of all atoms": 0.04}, "gap_eV": {"r²SCAN+rVV10": 0.83, "HSE06-D3(BJ)": 1.25}, "dipole_e_Å": -0.75}, {"state": "the path's end", "is": "a minimum", "energy_eV": 2.43, "lengths_Å": {"Si49–Ge41": 4.35, "Si49–Ge48": 4.33}, "bonded_neighbours_Å": {"Ge41": "Si37 2.41, Si34 2.42, Si50 2.50", "Ge48": "Si36 2.41, Si33 2.42, Si56 2.50", "Si49": "F81 1.62, F73 1.62"}, "loewdin_charges_e": {"Ge41": -0.04, "Ge48": -0.04, "Si49": 1.09, "mean of all atoms": 0.04}, "gap_eV": {"r²SCAN+rVV10": 0.9, "HSE06-D3(BJ)": 1.32}, "dipole_e_Å": -0.75}, {"state": "the surface after the step", "is": "a minimum", "bonded_neighbours_Å": {"Ge41": "Si37 2.41, Si34 2.42, Si50 2.50", "Ge48": "Si36 2.41, Si33 2.42, Si56 2.50"}, "loewdin_charges_e": {"Ge41": -0.07, "Ge48": -0.07, "mean of all atoms": 0.04}, "gap_eV": {"r²SCAN+rVV10": 0.84, "HSE06-D3(BJ)": 1.26}, "band_edges_from_the_vacuum_eV": {"r²SCAN+rVV10": {"highest_filled": -6.65, "lowest_empty": -5.81}, "HSE06-D3(BJ)": {"highest_filled": -7.01, "lowest_empty": -5.75}}, "dipole_e_Å": -0.91}, {"state": "the leaving gas", "is": "a molecule of SiF₂", "bonded_neighbours_Å": {"Si49": "F73 1.60, F81 1.60"}, "loewdin_charges_e": {"Si49": 1.11, "mean of all atoms": 0.06}, "homo_lumo_gap_eV": {"r²SCAN+rVV10": 4.47, "HSE06-D3(BJ)": 5.39}}]}, "structures": {"about": "Positions in Å of the reacting groups and the atoms that hold them, with the vacuum along +z. The minima and saddles are r²SCAN+rVV10's. The slab is periodic in its plane, so two bonded atoms may be printed a cell apart.", "the path's start": "Si33 -0.03 5.44 12.43; Si34 2.71 8.19 12.43; Si36 2.76 2.74 12.30; Si37 5.41 5.40 12.30; Ge41 4.14 6.79 13.77; Ge48 1.37 4.01 13.77; Si49 2.57 5.58 15.07; Si50 5.99 7.68 14.98; Si56 0.47 2.16 14.98; F73 1.48 6.68 15.49; F81 3.12 5.03 16.44", "saddle 1": "Si33 0.01 5.49 12.49; Si34 2.66 8.14 12.45; Si36 2.76 2.77 12.29; Si37 5.41 5.38 12.24; Ge41 3.87 6.47 13.72; Ge48 1.70 4.34 13.81; Si49 1.22 5.76 16.38; Si50 5.77 7.52 14.94; Si56 0.65 2.32 14.96; F73 -0.32 5.31 16.49; F81 1.93 4.79 17.42", "saddle 2": "Si33 0.01 5.49 12.47; Si34 2.66 8.15 12.46; Si36 2.78 2.76 12.26; Si37 5.40 5.37 12.25; Ge41 3.88 6.49 13.73; Ge48 1.68 4.29 13.75; Si49 1.67 5.91 16.92; Si50 5.79 7.51 14.96; Si56 0.64 2.36 14.95; F73 0.24 5.75 16.20; F81 2.18 7.27 16.22", "the path's end": "Si33 0.02 5.48 12.46; Si34 2.67 8.14 12.46; Si36 2.77 2.77 12.26; Si37 5.39 5.38 12.26; Ge41 3.85 6.47 13.76; Ge48 1.69 4.31 13.76; Si49 1.33 6.78 17.29; Si50 5.78 7.50 14.96; Si56 0.65 2.38 14.96; F73 0.56 5.82 16.23; F81 2.31 7.53 16.25"}, "notes_on_the_results": {"doubts": ["Si49–Ge48 parted between the path's start and intermediate 1, where no saddle was located, so the saddles given are those of other parts of the step.", "Intermediate 1 lies 2.45 eV above the path's start. No path up to it was converged, so a higher saddle may lie there."]}, "run_times": ["r²SCAN+rVV10 relaxation, with the learned potential PET-MAD choosing the steps, 8 runs (79 to 82 atoms): 61 to 164 s each on 16 vCPUs (AMD EPYC, Intel Xeon, Intel Xeon 6975P-C).", "r²SCAN+rVV10 single point, with a search for lower electronic states, 16 runs (79 to 82 atoms): 60 to 520 s each on 16 vCPUs (AMD EPYC, AMD EPYC 9755, Intel Xeon).", "search for the lowest product with the learned potential PET-MAD and D3(BJ), 2 runs (82 atoms): 91 to 226 s each on 16 vCPUs (AMD EPYC).", "r²SCAN+rVV10 relaxation of a molecule in the DFT code, with the learned potential PET-MAD choosing the steps, 2 runs (2 to 3 atoms): 16 to 49 s each on 8 vCPUs (AMD EPYC, Intel Xeon).", "r²SCAN+rVV10 single point of a molecule in the DFT code, with a search for lower electronic states, 2 runs (2 to 3 atoms): 18 to 49 s each on 8 vCPUs (AMD EPYC, AMD EPYC 9755).", "relaxations with the learned potential PET-MAD and D3(BJ) (82 atoms): 181 s on 8 vCPUs (AMD EPYC).", "search for the step's paths with the learned potential PET-MAD and D3(BJ) (82 atoms): 2,368 s on 16 vCPUs (AMD EPYC).", "starts for a second search with the learned potential PET-MAD and D3(BJ) (82 atoms): 185 s on 8 vCPUs (AMD EPYC).", "searches for saddles and their ends with a learned potential, and not DFT (82 atoms): 29 s on one shared H100.", "single points on a second search's paths with the learned potential PET-MAD and D3(BJ) (82 atoms): 47 s on 4 vCPUs (AMD EPYC).", "r²SCAN+rVV10 search for saddles and their ends in the DFT code, with the learned potential PET-MAD choosing the steps (82 atoms): 16,614 s on 16 vCPUs (AMD EPYC).", "first guesses at the step's saddles with the learned potential PET-MAD and D3(BJ) (82 atoms): 122 s on 16 vCPUs (AMD EPYC).", "relaxations with a learned potential, and not DFT (79 atoms): 6 s on one shared H100.", "checks of the proposed structures with the learned potential PET-MAD and D3(BJ) (82 atoms): 19 s on 8 vCPUs (AMD EPYC).", "rev-vdW-DF2 single point of a molecule in the DFT code, with a search for lower electronic states (3 atoms): 22 s on 8 vCPUs (AMD EPYC 9755).", "RPBE single point of a molecule in the DFT code, with a search for lower electronic states (3 atoms): 11 s on 8 vCPUs (AMD EPYC 9755).", "HSE06-D3(BJ) single point of a molecule in the DFT code, with a search for lower electronic states (3 atoms): 26 s on 8 vCPUs (AMD EPYC 9755).", "rev-vdW-DF2 single point, with a search for lower electronic states (82 atoms): 59 s on 16 vCPUs (Intel Xeon).", "RPBE single point, with a search for lower electronic states (82 atoms): 53 s on 16 vCPUs (AMD EPYC).", "HSE06-D3(BJ) single point, with a search for lower electronic states (82 atoms): 14 s on one H200.", "rev-vdW-DF2 single points on 4 structures in the DFT code, with a search for lower electronic states (82 atoms): 683 s on 16 vCPUs (Intel Xeon).", "RPBE single points on 4 structures in the DFT code, with a search for lower electronic states (82 atoms): 285 s on 16 vCPUs (AMD EPYC).", "HSE06-D3(BJ) single points on 4 structures in the DFT code, with a search for lower electronic states (82 atoms): 1,662 s on 16 vCPUs (Intel Xeon).", "r²SCAN+rVV10 force constants by finite differences in the DFT code, 5 runs (79 to 82 atoms): 494 to 1,120 s each on 16 vCPUs (AMD EPYC, AMD EPYC 9755, Intel Xeon).", "r²SCAN+rVV10 force constants by finite differences in the DFT code (3 atoms): 102 s on 8 vCPUs (AMD EPYC 9755).", "single points of a molecule or a capped cluster in HSE06-D3(BJ), ωB97M-V, r²SCAN+rVV10, in a triple-zeta basis, in the DFT code, 6 runs (3 to 32 atoms): 5 to 107 s each on 8 vCPUs (AMD EPYC 9755, Intel Xeon)."]}